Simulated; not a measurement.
{"formula": "ScWMo", "space_group": "Imma", "property": "plasma frequency and Fermi velocity", "method": {"name": "r²SCAN", "program": "The DFT code and BoltzTraP2 26.3.1", "known_error": "In our tests on 28 metals, its plasma frequencies missed the measured ones by 13% in the median and were mostly too high, most of all in the magnets Fe and FeSn, at 1.7 and 2.6 times the measured."}, "notes": ["BoltzTraP2 interpolated the bands from 280 irreducible k-points. The sums over the Fermi surface are at 300 K, without spin–orbit coupling. The plasma frequency is Drude's, unscreened. All electrons are taken to have one mean free path λ, which isn't calculated. Correlations that make electrons heavier are left out."], "structure": {"cell": {"a": 5.347, "b": 5.39, "c": 7.596}, "sites": [["Sc", "4e", 0, 0.25, 0.6253], ["W", "4a", 0, 0, 0], ["Mo", "4c", 0.25, 0.25, 0.25]], "relaxed_in": "r²SCAN", "starting_structure": "a calculated one from the Alexandria database"}, "values": {"plasma_frequency_eV": 5.4, "rms_fermi_velocity_1e5_m_per_s": 4.43, "resistivity_times_mean_free_path_1e-16_ohm_m2": 8.08, "lowest_plasma_frequency_eV": 5.29, "highest_plasma_frequency_eV": 5.54, "resistivity_times_mean_free_path_along_best_axis_1e-16_ohm_m2": 7.79, "resistivity_times_mean_free_path_along_worst_axis_1e-16_ohm_m2": 8.35}, "ground_state": {"method": "r²SCAN", "program": "dft", "energy_above_hull_meV_per_atom": 62, "magnetic_order": "none"}, "notes_on_the_results": {"notes": ["The plasma frequency is 5.54 eV along a, 5.37 along c and 5.29 along b, with a root mean square of 5.40. On their own k-mesh, these sums have 1.04 states per eV and atom at the Fermi level.", "The resistivity times λ is 7.79 × 10⁻¹⁶ Ω m² along a, 8.13 along c and 8.35 along b, with a harmonic mean of 8.08."]}, "run_times": {"this_property": ["r²SCAN single point with band energies, 2 runs (6 atoms, 432 k-points): 17 s (bands at 125 k-points) and 23 s (bands at 280 k-points) on 4 vCPUs (AMD EPYC).", "r²SCAN single point with band energies (6 atoms, 432 k-points, bands at 320 k-points): 11 s on 16 vCPUs (AMD EPYC).", "BoltzTraP2, band interpolation and Boltzmann transport, 2 runs (6 atoms, 8 bands): 12 s (125 irreducible k-points) and 13 s (280 irreducible k-points) on 4 vCPUs (AMD EPYC).", "Together these used 7.3 vCPU-minutes."]}}